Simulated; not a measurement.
{"formula": "Sr2CaAu4Sn3", "space_group": "P-4m2", "property": "orbital make-up of the electronic states", "method": {"name": "r²SCAN, with Löwdin's projections of the states", "program": "our DFT code", "known_error": "In our tests on 61 crystals, our DFT code and VASP agreed within 0.05 eV on a centre and 1 point on a share nine times in ten, but another choice of orbitals often changes a share by 10 to 60% of itself, and typically moves a centre by 0.1 eV, or by 0.3 for an early metal's d and 0.7 for a metal's p."}, "notes": ["Our DFT code projects the states on free atoms' orbitals, made orthogonal by Löwdin's method, and our own script averages over energy, so counts and shares are approximate.", "A shell's centre is the mean energy of the middle 80% of its filled states, over all its element's atoms, and its marks are the means around their 10% and 90% points. Its count includes its share of the bonds, so a formally empty shell has one too.", "Energies are from the Fermi level, and states are counted down to −12 eV, or −17 for Sn 5s and Sn 5p. A shell may have gaps between its marks, so its centre is a mean and needn't be a level. Weight in a distant band can pull a mark far out, and the centre too.", "Densities of states are of both spins, and are converged to about 5%, except beside narrow peaks and in dips. Those at the Fermi level are averaged over about 0.1 eV, so beside a steep edge they take in its tail.", "The rest of the states lies in shells that aren't named, such as most elements' outer s, or in no orbital, as between the atoms. Most metals' empty p shells aren't projected on, so their neighbours' counts and shares take in part of that weight.", "The empty d shells of Sr and Ca are projected on for the shares, and not for the counts.", "The d shells of Sr and Ca are wide enough to take in part of the neighbours' states, so their weight at the Fermi level can be too high.", "These states are calculated without spin–orbit coupling, which would split Au 5d and Sn 5p."], "structure": {"cell": {"a": 4.748, "c": 11.542}, "sites": [["Sr", "2g", 0, 0.5, 0.2768], ["Ca", "1a", 0, 0, 0], ["Au", "1c", 0.5, 0.5, 0.5], ["Au", "1d", 0, 0, 0.5], ["Au", "2g", 0, 0.5, 0.8563], ["Sn", "1b", 0.5, 0.5, 0], ["Sn", "2g", 0, 0.5, 0.6252]], "relaxed_in": "r²SCAN", "starting_structure": "a calculated one from the Alexandria database"}, "values": {"filled_shells": {"Au 5d": {"electrons_per_atom": 9.7, "centre_eV": -4.89, "lower_mark_eV": -5.7, "upper_mark_eV": -3.9}, "Sn 5s": {"electrons_per_atom": 1.7, "centre_eV": -7.44, "lower_mark_eV": -9.2, "upper_mark_eV": -2.3}, "Sn 5p": {"electrons_per_atom": 3.5, "centre_eV": -2.67, "lower_mark_eV": -5.8, "upper_mark_eV": -0.4}}, "states_at_the_fermi_level_per_eV_per_atom": 0.45, "mean_states_per_eV_per_atom_in_ranges_from_the_fermi_level": {"−1.5 to 0 eV": 0.46, "−0.3 to 0 eV": 0.47, "0 to 0.3 eV": 0.4, "0 to 1.5 eV": 0.36}, "shares_at_the_fermi_level_percent": {"Sn 5p": 39, "Sr 4d": 21, "Au 5d": 9, "Ca 3d": 8, "Sn 5s": 2, "the rest": 21}, "states_at_the_fermi_level_per_eV_per_atom_of_its_element": {"Sr 4d": 0.47, "Ca 3d": 0.38, "Au 5d": 0.096, "Sn 5s": 0.037, "Sn 5p": 0.58}}, "ground_state": {"method": "r²SCAN", "program": "our DFT code", "energy_above_hull_meV_per_atom": 78, "magnetic_order": "none"}, "notes_on_the_results": {"notes": ["Within 1.5 eV of the Fermi level the density of states, per eV and atom and averaged over about 0.1 eV, is highest (0.50) at −0.25 eV. Within 1.5 eV of the Fermi level it is lowest (0.29) at +1.30 eV."]}, "run_times": {"this_property": ["Our DFT code, r²SCAN single point with density of states, 2 runs (10 atoms, 192 k-points, 1,176-point k-mesh for the density of states): 47 to 88 s each on 16 vCPUs (Intel Xeon).", "Of these, the runs added for the analysis of the shells (methods run: r²SCAN) used 13 vCPU-minutes.", "Of these, the runs added for the analysis of the Fermi level (methods run: r²SCAN) used 23 vCPU-minutes.", "A calculation may also rest on runs that weren't added for it."]}}